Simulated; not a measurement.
{"formula": "C14H20CoN10O8", "space_group": "P-1", "property": "Bader charges", "method": {"name": "r²SCAN+rVV10, with Bader's analysis of the density", "program": "our DFT code", "known_error": "In our tests on over 100 crystals, our DFT code's and VASP's mean charges of an element differed by 0.01 e in the median, and by about 0.3 e at most, in perchlorates, where our DFT code's match a calculation with all the electrons."}, "notes": ["Sites are numbered by element in the order of the structure's list, and are given only where an element's atoms differ by 0.05 e or more.", "A Bader charge is not an oxidation state: in a salt it's usually smaller, and in an alloy it also counts how the atoms share the space.", "Our own script averages the atoms' charges, and gives any maximum of the density on a bond between two like atoms of a non-metal or metalloid to those atoms.", "The remaining notes are on the crystal's structure and ground state.", "Without a U, the gap in r²SCAN+rVV10 of a compound with moments on an open d shell can be several times too narrow.", "r²SCAN+rVV10 can choose the wrong magnetic order, or give one to a crystal that really has none."], "caution": "The crystal's structure or ground state is in some doubt; see the notes after the results.", "values": {"mean_charges_e": {"Co": 1.47, "C": 1.0, "O": -1.28, "N": -1.31, "H": 0.4}, "charges_of_unlike_sites_e": {"C1": 1.19, "C2": 1.13, "C3": 0.49, "C4": 1.01, "C5": 1.75, "C6": 1.06, "C7": 0.32, "N1": -1.33, "N2": -1.32, "N3": -1.34, "N4": -1.23, "N5": -1.34, "H1": 0.64, "H2": 0.09, "H3": 0.49, "H4": 0.63, "H5": 0.49, "H6": 0.63, "H7": 0.1, "H8": 0.63, "H9": 0.14, "H10": 0.11}, "mean_basin_volumes_Å3": {"Co": 9.1, "C": 7.0, "O": 16.3, "N": 15.0, "H": 3.7}}, "structure": {"cell": {"a": 6.926, "b": 7.959, "c": 9.216, "alpha": 86.08, "beta": 82.67, "gamma": 67.41}, "sites": [["Co", "1a", 0, 0, 0], ["C", "2i", 0.1867, 0.7669, 0.5468], ["C", "2i", 0.2106, 0.5554, 0.3762], ["C", "2i", 0.2724, 0.4206, 0.4865], ["C", "2i", 0.2814, 0.4796, 0.6235], ["C", "2i", 0.2802, 0.2189, 0.9661], ["C", "2i", 0.3701, 0.1841, 0.6231], ["C", "2i", 0.3915, 0.3163, 0.8596], ["O", "2i", 0.1131, 0.986, 0.1974], ["O", "2i", 0.1281, 0.1921, 0.926], ["O", "2i", 0.2711, 0.7891, 0.9151], ["O", "2i", 0.35, 0.175, 0.089], ["N", "2i", 0.1715, 0.729, 0.4109], ["N", "2i", 0.1924, 0.5205, 0.2402], ["N", "2i", 0.2385, 0.6514, 0.6596], ["N", "2i", 0.3284, 0.2349, 0.4881], ["N", "2i", 0.3432, 0.3265, 0.7105], ["H", "2i", 0.1366, 0.8924, 0.2788], ["H", "2i", 0.1542, 0.9085, 0.567], ["H", "2i", 0.1143, 0.6243, 0.173], ["H", "2i", 0.2087, 0.0507, 0.1921], ["H", "2i", 0.2244, 0.3908, 0.2124], ["H", "2i", 0.2567, 0.7423, 0.8212], ["H", "2i", 0.3469, 0.455, 0.8972], ["H", "2i", 0.4062, 0.8051, 0.9038], ["H", "2i", 0.4247, 0.045, 0.664], ["H", "2i", 0.4393, 0.7513, 0.1362]], "relaxed_in": "r²SCAN+rVV10", "starting_structure": "a measured one from the Crystallography Open Database"}, "ground_state": {"method": "r²SCAN+rVV10", "program": "our DFT code", "energy_above_hull_meV_per_atom": 127, "magnetic_order": "ferromagnetic", "kind_of_order_is_decided_in_this_method": false}, "notes_on_the_results": {"notes": ["The remaining notes are on the crystal's structure and ground state.", "The magnetic order is undecided, since the lowest states are too close to rank with confidence."]}, "run_times": {"this_property": ["Our DFT code, r²SCAN+rVV10 single point with Bader charges (53 atoms, 100 k-points, spin-polarised): 2.4 min on 16 vCPUs (Intel Xeon)."]}}